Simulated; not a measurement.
{"formula": "Ba2CuPO", "space_group": "P2_1/m", "property": "lattice thermal conductivity", "of": {"temperature_K": 300}, "method": {"name": "the phonons' Boltzmann equation with three-phonon, four-phonon and isotope scattering, and wave-like tunnelling between branches, on forces from r²SCAN", "program": "The DFT code, phono3py 4.13 and FourPhonon 1.3, with our own scripts for the force constants", "known_error": "In our test of r²SCAN near 300 K on 7 crystals with such strongly damped phonons, it was typically a factor of 1.4 from the measured value, and mostly too low."}, "notes": ["The crystal is taken as perfectly ordered, and any mixing of its elements on one kind of site, as in a solid solution, would usually lower the conductivity, and greatly if their masses differ widely.", "The conductivity is a mean over directions, for the perfect lattice as it is at 0 K, whether or not that survives to this temperature.", "The force constants were fitted to the forces in 142 randomly displaced supercells, with Born charges found by perturbation theory with r²SCAN.", "The strongest bonds set the cubic forces' share, which says little of a loosely held atom.", "The carriers' medians are weighted by the heat that each mode carries, and that of the free path needn't be the product of the other two. These medians follow whichever modes still carry the heat, so more scattering can raise them.", "Branches are counted from the lowest at each wavevector.", "The phonons' mesh has 945 wavevectors, and a listed mode's share of the heat is that of all its equivalent wavevectors together. The modes nearest Γ also stand for the longer waves that the mesh misses, so their shares, and those of the lowest frequencies, depend on the mesh.", "Tunnelling between branches is in the conductivity, and is left out of the shares of the heat and of the medians.", "An element's sites are numbered in the order in which the structure lists them.", "Wavevectors q are in the reciprocal axes of the conventional cell.", "The remaining notes are on the crystal's structure and ground state.", "r²SCAN binds monovalent Cu in oxides too weakly against divalent Cu and the metal, by about 0.1 eV for each Cu atom in our test against measurement. So it makes Cu₂O unstable against CuO and Cu, though the real one is stable.", "r²SCAN puts Cu's and Ag's filled d levels too high, so such a compound's gap is typically 0.6 to 1.1 eV too narrow, and can close."], "caution": "Some of these results are doubtful; see the notes after them.", "values": {"conductivity_W_per_m_K": 2.6, "conductivity_by_axis_W_per_m_K": {"a": 2.1, "b": 3.2, "c": 2.3}, "principal_conductivities_W_per_m_K": [2.1, 2.4, 3.2], "isotopically_pure_conductivity_W_per_m_K": 2.6, "conductivity_in_100_nm_grains_W_per_m_K": 1.7, "conductivity_by_axis_within_one_100_nm_grain_W_per_m_K": {"a": 1.2, "b": 2.3, "c": 1.5}, "frequency_below_which_heat_is_carried_in_100_nm_grains_cm-1": {"50%": 46, "90%": 114}, "percent_of_heat_by_the_lowest_three_branches_in_100_nm_grains": 67, "lattice_thermal_diffusivity_mm2_per_s": 1.6, "isochoric_heat_capacity_MJ_per_m3_K": 1.65, "heat_carriers": {"median_free_path_nm": 42, "median_speed_km_per_s": 2.1, "median_lifetime_ps": 17, "percent_of_heat_capacity_that_carries_half_the_heat": 0.63}, "frequency_below_which_heat_is_carried_cm-1": {"50%": 35, "90%": 97}, "percent_of_heat_by_frequency_cm-1": {"0 to 20": 20, "20 to 40": 39, "40 to 60": 19, "60 to 80": 7, "80 to 100": 6, "100 to 120": 4, "120 to 140": 2, "over 140": 4}, "percent_of_heat_by_branch": {"1": 29, "2": 25, "3": 24, "4": 3, "5": 1, "6": 2, "7 to 30": 16}, "modes_that_carry_the_most_heat": [{"branch": 1, "at": "q = (1/9, 0, 0)", "equivalent_wavevectors": 2, "frequency_cm-1": 12, "speed_km_per_s": 2.1, "lifetime_ps": 240, "percent_of_heat": 3.0}, {"branch": 1, "at": "q = (0, 1/15, 0)", "equivalent_wavevectors": 2, "frequency_cm-1": 12, "speed_km_per_s": 2.2, "lifetime_ps": 220, "percent_of_heat": 3.0}, {"branch": 3, "at": "q = (0, 1/15, 0)", "equivalent_wavevectors": 2, "frequency_cm-1": 26, "speed_km_per_s": 4.7, "lifetime_ps": 47, "percent_of_heat": 2.9}, {"branch": 3, "at": "q = (1/9, 0, 0)", "equivalent_wavevectors": 2, "frequency_cm-1": 20, "speed_km_per_s": 3.5, "lifetime_ps": 72, "percent_of_heat": 2.5}, {"branch": 3, "at": "q = (1/9, 1/15, 0)", "equivalent_wavevectors": 4, "frequency_cm-1": 32, "speed_km_per_s": 4.2, "lifetime_ps": 28, "percent_of_heat": 2.4}, {"branch": 2, "at": "q = (0, 1/15, 1/7)", "equivalent_wavevectors": 4, "frequency_cm-1": 19, "speed_km_per_s": 2.4, "lifetime_ps": 71, "percent_of_heat": 2.0}, {"branch": 2, "at": "q = (1/9, 0, 0)", "equivalent_wavevectors": 2, "frequency_cm-1": 13, "speed_km_per_s": 2.4, "lifetime_ps": 130, "percent_of_heat": 2.0}, {"branch": 3, "at": "q = (1/9, 0, −1/7)", "equivalent_wavevectors": 2, "frequency_cm-1": 26, "speed_km_per_s": 3.8, "lifetime_ps": 48, "percent_of_heat": 2.0}], "heat_capacity_weighted_anharmonic_linewidth_percent_of_frequency": 4.4, "cubic_forces_at_classical_thermal_displacements_percent_of_harmonic": 22, "four_phonon_percent_of_heat_carrying_phonons_scattering": 7, "tunnelling_percent_of_conductivity": 6}, "structure": {"cell": {"a": 6.925, "b": 4.108, "c": 8.755, "beta": 108}, "sites": [["Ba", "2e", 0.2034, 0.25, 0.3872], ["Ba", "2e", 0.2236, 0.25, 0.9672], ["Cu", "2e", 0.5178, 0.25, 0.7474], ["P", "2e", 0.6479, 0.25, 0.2955], ["O", "2e", 0.8316, 0.25, 0.8336]], "relaxed_in": "r²SCAN", "starting_structure": "a calculated one from the Alexandria database"}, "ground_state": {"method": "r²SCAN", "program": "dft", "energy_above_hull_meV_per_atom": 60, "magnetic_order": "none"}, "notes_on_the_results": {"notes": ["The direction of the lowest principal value lies 18° from a.", "The conductivity would be 7% higher without four-phonon scattering, and unchanged in the relaxation-time approximation.", "Our own correction for the longest sound waves, which phono3py's mesh samples poorly, gives 14% of the conductivity.", "The grains' walls are taken to scatter every phonon. The conductivity in grains includes 0.17 W/(m K) of tunnelling, which was calculated again with the walls' scattering added to the modes' widths. The values by axis within one grain include tunnelling.", "Tunnelling isn't calculated again for the mean values without four-phonon scattering and with one isotope of each element, but is held at 0.16 W/(m K).", "By the fitted force constants, the lowest optical mode at Γ is 62 cm⁻¹, moving the atoms mostly along b, with 100% of its kinetic energy on Ba (51% on Ba2 and 49% on Ba1); and the lowest mode of the waves that double the cell, at q = (1/2, 0, 1/2), is 32 cm⁻¹, with 76% of its kinetic energy on Ba (47% on Ba1 and 29% on Ba2) and 16% on Cu. Under 40 cm⁻¹ the fit can be off by tens of cm⁻¹, and can hide a weak instability. A mode can be low because its atoms are heavy, so these shares needn't show which atom is held most loosely.", "At 300 K its phonons are strongly damped. Heat then also shifts their frequencies, which is left out, and can change the value by a third or more.", "A separate calculation of its harmonic spectrum, by frozen waves, found no imaginary mode at its own wavevectors."]}, "run_times": {"this_property": ["Drawing of randomly displaced supercells: 1 s on 4 vCPUs (AMD EPYC).", "r²SCAN single point, 92 runs: from 6 s (40 atoms, 8 k-points) to 61 s (50 atoms, 24 k-points) on 16 vCPUs, summing to 19 min.", "r²SCAN single point, 54 runs: from 18 s (30 atoms, 2×2×2 k-mesh) to 33 s (30 atoms, 12 k-points) on 4 vCPUs, summing to 22 min.", "r²SCAN DFPT permittivity and Born charges with their ground state (10 atoms, 144 k-points, further k-points of its own for the field's response): 88 s on 16 vCPUs (AMD EPYC).", "phono3py and FourPhonon, phonon Boltzmann transport with three-phonon scattering and randomly sampled four-phonon processes, after a fit of force constants to given forces (10 atoms, 945 three-phonon q-points): 5.4 min on 16 vCPUs (AMD EPYC).", "Together these used 8.3 vCPU-hours."]}}